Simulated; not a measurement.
{"formula": "Li8PbSn2", "space_group": "R-3m", "property": "plasma frequency and Fermi velocity", "method": {"name": "r²SCAN", "program": "The DFT code and BoltzTraP2 26.3.1", "known_error": "In our tests on 28 metals, its plasma frequencies missed the measured ones by 13% in the median and were mostly too high, most of all in the magnets Fe and FeSn, at 1.7 and 2.6 times the measured."}, "notes": ["BoltzTraP2 interpolated the bands from 132 irreducible k-points. The sums over the Fermi surface are at 300 K, without spin–orbit coupling. The plasma frequency is Drude's, unscreened. All electrons are taken to have one mean free path λ, which isn't calculated. Correlations that make electrons heavier are left out."], "values": {"plasma_frequency_eV": 4.14, "rms_fermi_velocity_1e5_m_per_s": 8.06, "resistivity_times_mean_free_path_1e-16_ohm_m2": 23.7, "lowest_plasma_frequency_eV": 2.92, "highest_plasma_frequency_eV": 4.63, "resistivity_times_mean_free_path_along_best_axis_1e-16_ohm_m2": 19.4, "resistivity_times_mean_free_path_along_worst_axis_1e-16_ohm_m2": 43.0}, "structure": {"cell": {"a": 4.685, "c": 31.629}, "sites": [["Li", "6c", 0, 0, 0.089], ["Li", "6c", 0, 0, 0.1778], ["Li", "6c", 0, 0, 0.2712], ["Li", "6c", 0, 0, 0.3635], ["Pb", "3a", 0, 0, 0], ["Sn", "6c", 0, 0, 0.4546]], "relaxed_in": "r²SCAN", "starting_structure": "a calculated one from the Open Quantum Materials Database"}, "ground_state": {"method": "r²SCAN", "program": "dft", "energy_above_hull_meV_per_atom": 0, "magnetic_order": "none"}, "notes_on_the_results": {"notes": ["The plasma frequency is 4.63 eV in the ab plane and 2.92 along c, with a root mean square of 4.14. On their own k-mesh, these sums have 0.18 states per eV and atom at the Fermi level.", "The resistivity times λ is 19.4 × 10⁻¹⁶ Ω m² in the ab plane and 43.0 along c, with a harmonic mean of 23.7."]}, "run_times": {"this_property": ["r²SCAN single point with band energies (11 atoms, 338 k-points, bands at 49 k-points): 10 s on 4 vCPUs (Intel Xeon).", "r²SCAN single point with band energies, 2 runs (11 atoms, 338 k-points): 4 s (bands at 132 k-points) and 12 s (bands at 320 k-points) on 16 vCPUs.", "BoltzTraP2, band interpolation and Boltzmann transport, 2 runs (11 atoms): 4 s (6 bands, 49 irreducible k-points) and 4 s (7 bands, 132 irreducible k-points) on 4 vCPUs (AMD EPYC).", "Together these used 5.5 vCPU-minutes."]}}